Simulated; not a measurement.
{"formula": "SrCaCuGe2Si", "space_group": "Fmmm", "property": "Bader charges", "method": {"name": "r²SCAN, with Bader's analysis of the density", "program": "our DFT code", "known_error": "In our tests on over 100 crystals, our DFT code's and VASP's mean charges of an element differed by 0.01 e in the median, and by about 0.3 e at most, in perchlorates, where our DFT code's match a calculation with all the electrons."}, "notes": ["A Bader charge is not an oxidation state: in a salt it's usually smaller, and in an alloy it also counts how the atoms share the space.", "Our own script averages the atoms' charges, and gives any maximum of the density on a bond between two like atoms of a non-metal or metalloid to those atoms.", "Electrons between the atoms, as in an electride, count as an atom's unless the density has a maximum there."], "structure": {"cell": {"a": 8.277, "b": 9.022, "c": 14.295}, "sites": [["Sr", "8h", 0, 0.2472, 0], ["Ca", "8f", 0.25, 0.25, 0.25], ["Cu", "8i", 0, 0, 0.3293], ["Ge", "16n", 0.2473, 0, 0.4121], ["Si", "8i", 0, 0, 0.1717]], "relaxed_in": "r²SCAN", "starting_structure": "a calculated one from the Open Quantum Materials Database"}, "values": {"mean_charges_e": {"Sr": 1.37, "Ca": 1.43, "Cu": -0.47, "Ge": -0.89, "Si": -0.54}, "mean_basin_volumes_Å3": {"Sr": 19.1, "Ca": 14.8, "Cu": 20.2, "Ge": 27.1, "Si": 25.2}}, "ground_state": {"method": "r²SCAN", "program": "our DFT code", "energy_above_hull_meV_per_atom": 8, "magnetic_order": "none"}, "run_times": {"this_property": ["Our DFT code, r²SCAN single point with Bader charges (12 atoms, 360 k-points): 13 s on 16 vCPUs (AMD EPYC)."]}}